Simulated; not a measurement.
{"formula": "Y6Mg5Bi", "space_group": "Immm", "property": "relaxed structure and formation energy", "method": {"name": "r²SCAN", "program": "dft", "known_error": "On alloys and other crystals with few anions or none in our tests, it missed measured formation enthalpies by 0.05 eV per atom and volumes by 1.5% on average. Its competing phases and elements may have used any of our builds. Put on one zero, their energies agreed within 0.13 meV per atom in nine of ten, but about one magnetic run in fifty ended in another state."}, "notes": ["A learned potential took the relaxation's first steps, and DFT finished it. No distortion of lower symmetry was looked for, except any that an order of spins or orbitals brings, so the crystal may be unstable against one.", "The values with spin–orbit coupling rest on a further run, with no atom moved. All the others leave it out.", "The hull is built from a list of measured and predicted phases of these elements, in the same method. Most of those were relaxed by a learned potential and then loosely by DFT, which in a few left the potential's cell as it was.", "In our tests the cohesive energies of 22 transition metals missed by 0.4 eV per atom on average, and a compound carries its elements' errors in proportion.", "Without spin–orbit coupling, which lowers free atoms of Tl, Pb, Bi and Po, the cohesive energy is too high.", "The states at the Fermi level are averaged over about 0.1 eV.", "A label such as Y1 counts that element's sites, in the structure's order.", "The formation energy is relative to hcp Y (ferromagnetic in r²SCAN, unlike the real metal; the moments lower that metal by about 40 meV per Y atom), hcp Mg and rhombohedral Bi.", "Our list of phases has no other structure of this formula, so none was compared."], "structure": {"cell": {"a": 5.404, "b": 7.518, "c": 16.225}, "sites": [["Y", "4g", 0, 0.2474, 0], ["Y", "8l", 0, 0.2513, 0.3323], ["Mg", "2b", 0, 0.5, 0.5], ["Mg", "4i", 0, 0, 0.1662], ["Mg", "4j", 0.5, 0, 0.3267], ["Bi", "2c", 0.5, 0.5, 0]], "relaxed_in": "r²SCAN", "before_relaxation": {"source": "a calculated one from the Alexandria database", "space_group": "Immm", "cell": {"a": 5.405, "b": 7.518, "c": 16.217}, "sites": [["Y", "4g", 0, 0.2461, 0], ["Y", "8l", 0, 0.2522, 0.3318], ["Mg", "2b", 0, 0.5, 0.5], ["Mg", "4i", 0, 0, 0.1664], ["Mg", "4j", 0.5, 0, 0.3276], ["Bi", "2c", 0.5, 0.5, 0]]}}, "values": {"formation_energy_eV_per_atom": -0.246, "energy_above_hull_meV_per_atom": 36, "cohesive_energy_eV_per_atom": 3.21, "band_gap_eV": 0.0, "states_at_fermi_level_per_eV_per_atom": 0.69, "unenhanced_sommerfeld_coefficient_mJ_per_K2_per_mol_of_atoms": 1.63, "density_g_per_cm3": 4.35, "volume_Å3_per_atom": 27.46, "magnetic_order": "none", "formation_energy_with_spin_orbit_eV_per_atom": -0.238, "band_gap_with_spin_orbit_eV": 0.0, "states_at_fermi_level_with_spin_orbit_per_eV_per_atom": 0.69, "dimensions_of_bonding": 3, "is_polar": false, "nearest_neighbours_Å": {"Y–Mg": 3.19, "Y–Bi": 3.3}, "neighbours": {"Y1": "6 Mg (4 at 3.28 and 2 at 3.39 Å), 2 Bi at 3.30 Å and 6 Y (1 at 3.72, 1 at 3.80 and 4 at 3.83 Å)", "Y2": "7 Mg (1 at 3.19, 3 at 3.29 and 3 at 3.30 Å), 1 Bi at 3.31 Å and 6 Y at 3.74 to 3.83 Å", "Mg1": "8 Y (4 at 3.28 and 4 at 3.30 Å) and 2 Bi at 3.76 Å", "Mg2": "8 Y (2 at 3.28 and 6 at 3.29 Å)", "Mg3": "8 Y (2 at 3.19, 4 at 3.30 and 2 at 3.39 Å)", "Bi": "8 Y (4 at 3.30 and 4 at 3.31 Å) and 2 Mg at 3.76 Å [4 more Mg at 3.90 Å]"}, "shortest_distances_of_other_pairs_Å": {"Mg–Mg": 3.75}, "lowest_mixture_of_other_formulas": [{"formula": "YMg", "space_group": "Pm-3m", "share_of_atoms": 0.833, "formation_energy_eV_per_atom": -0.112, "structure_is_from": "the Materials Project"}, {"formula": "YBi", "space_group": "Fm-3m", "share_of_atoms": 0.167, "formation_energy_eV_per_atom": -1.128, "structure_is_from": "the Materials Project"}], "energy_above_that_mixture_meV_per_atom": 36}, "notes_on_the_results": {"notes": ["The relaxed crystal is itself among the listed phases, one from Alexandria.", "No lower state came from starting with parallel or opposed spins. The first, coarse run had moments, which died in the relaxation."]}, "run_times": {"relaxation_and_ground_state": ["The learned potential PET-MAD, first guess at the structure, which DFT may not use (12 atoms): 12 s on 4 vCPUs (AMD EPYC).", "r²SCAN single point, 9 runs (12 atoms): from 10 s (120 k-points, light settings) to 1.8 min (120 k-points, spin-polarised, light settings) on 4 vCPUs (AMD EPYC), summing to 4.4 min.", "r²SCAN single point, 2 runs (24 atoms, 60 k-points, spin-polarised, light settings): 14 to 17 s each on 16 vCPUs (AMD EPYC).", "r²SCAN relaxation, 2 runs (12 atoms, 135 k-points, spin-polarised, 4 steps): 19 to 22 s each on 16 vCPUs (AMD EPYC).", "r²SCAN single point with band energies (12 atoms, 144 k-points, bands at 110 k-points): 12 s on 16 vCPUs (AMD EPYC).", "r²SCAN single point with density of states (12 atoms, 72 k-points, 576-point k-mesh for the density of states): 9 s on 16 vCPUs (AMD EPYC).", "r²SCAN+SOC single point with density of states (12 atoms, 72 k-points, 576-point k-mesh for the density of states): 32 s on 16 vCPUs (AMD EPYC).", "Together these used 52 vCPU-minutes."]}}